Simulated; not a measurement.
{"series": "Core levels after adsorption of Si(nPr)(OMe)3 on the close-packed faces of bare metals", "what_changes": "the metal", "about": "These values are gathered from the members' own records, and the series may have further members that aren't given here. A pair of members is compared in the methods that have both. The methods disagree on it if two put it in opposite orders, each by more than any stated margin, and it's otherwise too close to tell if one is within that margin. Signs are counted likewise. A percentage is null where the mean size is within the margin. Agreement between methods doesn't show that they're right.", "quantities": [{"quantity": "Si 2p3/2 binding energy from the Fermi level, in eV", "methods_and_checks": ["Plane-wave PAW DFT in VASP 6.6.1, as the difference of total energies with and without a core hole, corrected on a surface for the hole's periodic images. Each functional takes the same structure, which r²SCAN+rVV10 in our DFT code relaxed, mostly from a learned potential's proposal. Each element's binding energies are tied to one measured line, so the functionals' agreement on their size shows little, and it's their changes between members that test them. The runs have a frozen core, and on our test molecules r²SCAN's 2p shifts of Al, Si, P and S were on average 6 to 7% larger than all-electron PySCF's, by up to 0.6 eV, and some metals' were off by as large a share or more. A small shift whose initial- and final-state parts nearly cancel can be off by a larger one. A member with unlike atoms of an element gives the sort that its note names. Unless the quantity names an element, that atom can be of another element from one member to the next, as the one that binds comes first. Outside metals each face has its own zero, its vacuum level, so a change of binding energy between faces includes that of their potentials, and spectra wouldn't show it as it stands. Members can differ in their site and coverage, and their own records have the known errors."], "members": [{"member": "bare Cu(111)", "note": "2p3/2 of Si in Si(nPr)(OMe)3, bonded to 3 O and C; its sort is unchecked against measurements", "r²SCAN": 102.4, "RPBE": 102.32, "PBEsol": 102.15}, {"member": "bare Mo(110)", "note": "2p3/2 of Si in Si(nPr)(OMe)3, bonded to 3 O and C; its sort is unchecked against measurements", "r²SCAN": 103.31, "RPBE": 103.14, "PBEsol": 103.04}, {"member": "bare Ru(0001)", "note": "2p3/2 of Si in Si(nPr)(OMe)3, bonded to 3 O and C; its sort is unchecked against measurements", "r²SCAN": 102.55, "RPBE": 102.42, "PBEsol": 102.28}], "agreement": {"margin": 0.1, "all methods": {"on_each_member's_sign": {"agree": 3, "disagree": 0}, "on_each_pair's_order": {"agree": 2, "disagree": 0, "too_close_to_tell": 1}}, "RPBE against r²SCAN": {"on_each_member's_sign": {"agree": 3, "disagree": 0}, "on_each_pair's_order": {"agree": 2, "disagree": 0, "too_close_to_tell": 1}, "mean_difference": -0.127, "mean_absolute_difference_as_percent_of_the_mean_size": 0.1, "mean_absolute_difference_in_changes_between_members_as_percent_of_their_mean_size": 9.9}, "PBEsol against r²SCAN": {"on_each_member's_sign": {"agree": 3, "disagree": 0}, "on_each_pair's_order": {"agree": 3, "disagree": 0}, "mean_difference": -0.263, "mean_absolute_difference_as_percent_of_the_mean_size": 0.3, "mean_absolute_difference_in_changes_between_members_as_percent_of_their_mean_size": 2.2}}}, {"quantity": "shift from free Si(nPr)(OMe)3's Si bonded to 3 O and C, in eV", "methods_and_checks": ["Plane-wave PAW DFT in VASP 6.6.1, as the difference of total energies with and without a core hole, corrected on a surface for the hole's periodic images. Each functional takes the same structure, which r²SCAN+rVV10 in our DFT code relaxed, mostly from a learned potential's proposal. Each element's binding energies are tied to one measured line, so the functionals' agreement on their size shows little, and it's their changes between members that test them. The runs have a frozen core, and on our test molecules r²SCAN's 2p shifts of Al, Si, P and S were on average 6 to 7% larger than all-electron PySCF's, by up to 0.6 eV, and some metals' were off by as large a share or more. A small shift whose initial- and final-state parts nearly cancel can be off by a larger one. A member with unlike atoms of an element gives the sort that its note names. Unless the quantity names an element, that atom can be of another element from one member to the next, as the one that binds comes first. Outside metals each face has its own zero, its vacuum level, so a change of binding energy between faces includes that of their potentials, and spectra wouldn't show it as it stands. Members can differ in their site and coverage, and their own records have the known errors."], "members": [{"member": "bare Cu(111)", "note": "2p3/2 of Si in Si(nPr)(OMe)3, bonded to 3 O and C; counted from free Si(nPr)(OMe)3's Si bonded to 3 O and C; its sort is unchecked against measurements", "r²SCAN": 0.12, "RPBE": -0.04, "PBEsol": 0.04}, {"member": "bare Mo(110)", "note": "2p3/2 of Si in Si(nPr)(OMe)3, bonded to 3 O and C; counted from free Si(nPr)(OMe)3's Si bonded to 3 O and C; its sort is unchecked against measurements", "r²SCAN": 0.82, "RPBE": 0.61, "PBEsol": 0.75}, {"member": "bare Ru(0001)", "note": "2p3/2 of Si in Si(nPr)(OMe)3, bonded to 3 O and C; counted from free Si(nPr)(OMe)3's Si bonded to 3 O and C; its sort is unchecked against measurements", "r²SCAN": 0.47, "RPBE": 0.31, "PBEsol": 0.42}], "agreement": {"margin": 0.1, "all methods": {"on_each_member's_sign": {"agree": 2, "disagree": 0, "too_close_to_tell": 1}, "on_each_pair's_order": {"agree": 3, "disagree": 0}}, "RPBE against r²SCAN": {"on_each_member's_sign": {"agree": 2, "disagree": 0, "too_close_to_tell": 1}, "on_each_pair's_order": {"agree": 3, "disagree": 0}, "mean_difference": -0.177, "mean_absolute_difference_as_percent_of_the_mean_size": 37.6, "mean_absolute_difference_in_changes_between_members_as_percent_of_their_mean_size": 7.1}, "PBEsol against r²SCAN": {"on_each_member's_sign": {"agree": 2, "disagree": 0, "too_close_to_tell": 1}, "on_each_pair's_order": {"agree": 3, "disagree": 0}, "mean_difference": -0.0667, "mean_absolute_difference_as_percent_of_the_mean_size": 14.2, "mean_absolute_difference_in_changes_between_members_as_percent_of_their_mean_size": 4.3}}}, {"quantity": "O 1s binding energy from the Fermi level, in eV", "methods_and_checks": ["Plane-wave PAW DFT in VASP 6.6.1, as the difference of total energies with and without a core hole, corrected on a surface for the hole's periodic images. Each functional takes the same structure, which r²SCAN+rVV10 in our DFT code relaxed, mostly from a learned potential's proposal. Each element's binding energies are tied to one measured line, so the functionals' agreement on their size shows little, and it's their changes between members that test them. The runs have a frozen core, and on our test molecules r²SCAN's 2p shifts of Al, Si, P and S were on average 6 to 7% larger than all-electron PySCF's, by up to 0.6 eV, and some metals' were off by as large a share or more. A small shift whose initial- and final-state parts nearly cancel can be off by a larger one. A member with unlike atoms of an element gives the sort that its note names. Unless the quantity names an element, that atom can be of another element from one member to the next, as the one that binds comes first. Outside metals each face has its own zero, its vacuum level, so a change of binding energy between faces includes that of their potentials, and spectra wouldn't show it as it stands. Members can differ in their site and coverage, and their own records have the known errors."], "members": [{"member": "bare Cu(111)", "note": "1s of O in Si(nPr)(OMe)3, bonded to C and Si, and to Cu of the surface; its sort is unchecked against measurements", "r²SCAN": 532.8, "RPBE": 532.75, "PBEsol": 532.76}, {"member": "bare Mo(110)", "note": "1s of O in Si(nPr)(OMe)3, bonded to C and Si, and to Mo of the surface; its sort is unchecked against measurements", "r²SCAN": 533.52, "RPBE": 533.4, "PBEsol": 533.49}, {"member": "bare Ru(0001)", "note": "1s of O in Si(nPr)(OMe)3, bonded to C and Si, and to Ru of the surface; its sort is unchecked against measurements", "r²SCAN": 532.95, "RPBE": 532.85, "PBEsol": 532.91}], "agreement": {"margin": 0.1, "all methods": {"on_each_member's_sign": {"agree": 3, "disagree": 0}, "on_each_pair's_order": {"agree": 2, "disagree": 0, "too_close_to_tell": 1}}, "RPBE against r²SCAN": {"on_each_member's_sign": {"agree": 3, "disagree": 0}, "on_each_pair's_order": {"agree": 2, "disagree": 0, "too_close_to_tell": 1}, "mean_difference": -0.09, "mean_absolute_difference_as_percent_of_the_mean_size": 0.0, "mean_absolute_difference_in_changes_between_members_as_percent_of_their_mean_size": 9.7}, "PBEsol against r²SCAN": {"on_each_member's_sign": {"agree": 3, "disagree": 0}, "on_each_pair's_order": {"agree": 3, "disagree": 0}, "mean_difference": -0.0367, "mean_absolute_difference_as_percent_of_the_mean_size": 0.0, "mean_absolute_difference_in_changes_between_members_as_percent_of_their_mean_size": 1.4}}}, {"quantity": "shift from free Si(nPr)(OMe)3's O bonded to C and Si, in eV", "methods_and_checks": ["Plane-wave PAW DFT in VASP 6.6.1, as the difference of total energies with and without a core hole, corrected on a surface for the hole's periodic images. Each functional takes the same structure, which r²SCAN+rVV10 in our DFT code relaxed, mostly from a learned potential's proposal. Each element's binding energies are tied to one measured line, so the functionals' agreement on their size shows little, and it's their changes between members that test them. The runs have a frozen core, and on our test molecules r²SCAN's 2p shifts of Al, Si, P and S were on average 6 to 7% larger than all-electron PySCF's, by up to 0.6 eV, and some metals' were off by as large a share or more. A small shift whose initial- and final-state parts nearly cancel can be off by a larger one. A member with unlike atoms of an element gives the sort that its note names. Unless the quantity names an element, that atom can be of another element from one member to the next, as the one that binds comes first. Outside metals each face has its own zero, its vacuum level, so a change of binding energy between faces includes that of their potentials, and spectra wouldn't show it as it stands. Members can differ in their site and coverage, and their own records have the known errors."], "members": [{"member": "bare Cu(111)", "note": "1s of O in Si(nPr)(OMe)3, bonded to C and Si, and to Cu of the surface; counted from free Si(nPr)(OMe)3's O bonded to C and Si; its sort is unchecked against measurements", "r²SCAN": -0.16, "RPBE": -0.34, "PBEsol": -0.22}, {"member": "bare Mo(110)", "note": "1s of O in Si(nPr)(OMe)3, bonded to C and Si, and to Mo of the surface; counted from free Si(nPr)(OMe)3's O bonded to C and Si; its sort is unchecked against measurements", "r²SCAN": 0.36, "RPBE": 0.17, "PBEsol": 0.34}, {"member": "bare Ru(0001)", "note": "1s of O in Si(nPr)(OMe)3, bonded to C and Si, and to Ru of the surface; counted from free Si(nPr)(OMe)3's O bonded to C and Si; its sort is unchecked against measurements", "r²SCAN": 0.2, "RPBE": 0.03, "PBEsol": 0.19}], "agreement": {"margin": 0.1, "all methods": {"on_each_member's_sign": {"agree": 2, "disagree": 0, "too_close_to_tell": 1}, "on_each_pair's_order": {"agree": 3, "disagree": 0}}, "RPBE against r²SCAN": {"on_each_member's_sign": {"agree": 2, "disagree": 0, "too_close_to_tell": 1}, "on_each_pair's_order": {"agree": 3, "disagree": 0}, "mean_difference": -0.18, "mean_absolute_difference_as_percent_of_the_mean_size": 75.0, "mean_absolute_difference_in_changes_between_members_as_percent_of_their_mean_size": 3.8}, "PBEsol against r²SCAN": {"on_each_member's_sign": {"agree": 3, "disagree": 0}, "on_each_pair's_order": {"agree": 3, "disagree": 0}, "mean_difference": -0.03, "mean_absolute_difference_as_percent_of_the_mean_size": 12.5, "mean_absolute_difference_in_changes_between_members_as_percent_of_their_mean_size": 9.6}}}, {"quantity": "C 1s binding energy from the Fermi level, in eV", "methods_and_checks": ["Plane-wave PAW DFT in VASP 6.6.1, as the difference of total energies with and without a core hole, corrected on a surface for the hole's periodic images. Each functional takes the same structure, which r²SCAN+rVV10 in our DFT code relaxed, mostly from a learned potential's proposal. Each element's binding energies are tied to one measured line, so the functionals' agreement on their size shows little, and it's their changes between members that test them. The runs have a frozen core, and on our test molecules r²SCAN's 2p shifts of Al, Si, P and S were on average 6 to 7% larger than all-electron PySCF's, by up to 0.6 eV, and some metals' were off by as large a share or more. A small shift whose initial- and final-state parts nearly cancel can be off by a larger one. A member with unlike atoms of an element gives the sort that its note names. Unless the quantity names an element, that atom can be of another element from one member to the next, as the one that binds comes first. Outside metals each face has its own zero, its vacuum level, so a change of binding energy between faces includes that of their potentials, and spectra wouldn't show it as it stands. Members can differ in their site and coverage, and their own records have the known errors."], "members": [{"member": "bare Cu(111)", "note": "1s of C in Si(nPr)(OMe)3, bonded to 3 H and O; its sort is unchecked against measurements", "r²SCAN": 286.59, "RPBE": 286.53, "PBEsol": 286.38}, {"member": "bare Mo(110)", "note": "1s of C in Si(nPr)(OMe)3, bonded to 3 H and O; its sort is unchecked against measurements", "r²SCAN": 286.79, "RPBE": 286.66, "PBEsol": 286.59}, {"member": "bare Ru(0001)", "note": "1s of C in Si(nPr)(OMe)3, bonded to 3 H and O; its sort is unchecked against measurements", "r²SCAN": 286.45, "RPBE": 286.34, "PBEsol": 286.22}], "agreement": {"margin": 0.1, "all methods": {"on_each_member's_sign": {"agree": 3, "disagree": 0}, "on_each_pair's_order": {"agree": 3, "disagree": 0}}, "RPBE against r²SCAN": {"on_each_member's_sign": {"agree": 3, "disagree": 0}, "on_each_pair's_order": {"agree": 3, "disagree": 0}, "mean_difference": -0.1, "mean_absolute_difference_as_percent_of_the_mean_size": 0.0, "mean_absolute_difference_in_changes_between_members_as_percent_of_their_mean_size": 20.6}, "PBEsol against r²SCAN": {"on_each_member's_sign": {"agree": 3, "disagree": 0}, "on_each_pair's_order": {"agree": 3, "disagree": 0}, "mean_difference": -0.213, "mean_absolute_difference_as_percent_of_the_mean_size": 0.1, "mean_absolute_difference_in_changes_between_members_as_percent_of_their_mean_size": 8.8}}}, {"quantity": "shift from free Si(nPr)(OMe)3's C bonded to 3 H and O, in eV", "methods_and_checks": ["Plane-wave PAW DFT in VASP 6.6.1, as the difference of total energies with and without a core hole, corrected on a surface for the hole's periodic images. Each functional takes the same structure, which r²SCAN+rVV10 in our DFT code relaxed, mostly from a learned potential's proposal. Each element's binding energies are tied to one measured line, so the functionals' agreement on their size shows little, and it's their changes between members that test them. The runs have a frozen core, and on our test molecules r²SCAN's 2p shifts of Al, Si, P and S were on average 6 to 7% larger than all-electron PySCF's, by up to 0.6 eV, and some metals' were off by as large a share or more. A small shift whose initial- and final-state parts nearly cancel can be off by a larger one. A member with unlike atoms of an element gives the sort that its note names. Unless the quantity names an element, that atom can be of another element from one member to the next, as the one that binds comes first. Outside metals each face has its own zero, its vacuum level, so a change of binding energy between faces includes that of their potentials, and spectra wouldn't show it as it stands. Members can differ in their site and coverage, and their own records have the known errors."], "members": [{"member": "bare Cu(111)", "note": "1s of C in Si(nPr)(OMe)3, bonded to 3 H and O; counted from free Si(nPr)(OMe)3's C bonded to 3 H and O (the mean of 3 such atoms, at 292.16 eV in r²SCAN, which lie from 292.09 to 292.29); its sort is unchecked against measurements", "r²SCAN": -0.72, "RPBE": -0.9, "PBEsol": -0.8}, {"member": "bare Mo(110)", "note": "1s of C in Si(nPr)(OMe)3, bonded to 3 H and O; counted from free Si(nPr)(OMe)3's C bonded to 3 H and O (the mean of 3 such atoms, at 292.16 eV in r²SCAN, which lie from 292.09 to 292.29); its sort is unchecked against measurements", "r²SCAN": -0.73, "RPBE": -0.94, "PBEsol": -0.77}, {"member": "bare Ru(0001)", "note": "1s of C in Si(nPr)(OMe)3, bonded to 3 H and O; counted from free Si(nPr)(OMe)3's C bonded to 3 H and O (the mean of 3 such atoms, at 292.16 eV in r²SCAN, which lie from 292.09 to 292.29); its sort is unchecked against measurements", "r²SCAN": -0.66, "RPBE": -0.84, "PBEsol": -0.71}], "agreement": {"margin": 0.1, "all methods": {"on_each_member's_sign": {"agree": 3, "disagree": 0}, "on_each_pair's_order": {"agree": 0, "disagree": 0, "too_close_to_tell": 3}}, "RPBE against r²SCAN": {"on_each_member's_sign": {"agree": 3, "disagree": 0}, "on_each_pair's_order": {"agree": 0, "disagree": 0, "too_close_to_tell": 3}, "mean_difference": -0.19, "mean_absolute_difference_as_percent_of_the_mean_size": 27.0, "mean_absolute_difference_in_changes_between_members_as_percent_of_their_mean_size": null}, "PBEsol against r²SCAN": {"on_each_member's_sign": {"agree": 3, "disagree": 0}, "on_each_pair's_order": {"agree": 0, "disagree": 0, "too_close_to_tell": 3}, "mean_difference": -0.0567, "mean_absolute_difference_as_percent_of_the_mean_size": 8.1, "mean_absolute_difference_in_changes_between_members_as_percent_of_their_mean_size": null}}}, {"quantity": "shift from free Si(nPr)(OMe)3's C bonded to 2 H, C and Si, in eV", "methods_and_checks": ["Plane-wave PAW DFT in VASP 6.6.1, as the difference of total energies with and without a core hole, corrected on a surface for the hole's periodic images. Each functional takes the same structure, which r²SCAN+rVV10 in our DFT code relaxed, mostly from a learned potential's proposal. Each element's binding energies are tied to one measured line, so the functionals' agreement on their size shows little, and it's their changes between members that test them. The runs have a frozen core, and on our test molecules r²SCAN's 2p shifts of Al, Si, P and S were on average 6 to 7% larger than all-electron PySCF's, by up to 0.6 eV, and some metals' were off by as large a share or more. A small shift whose initial- and final-state parts nearly cancel can be off by a larger one. A member with unlike atoms of an element gives the sort that its note names. Unless the quantity names an element, that atom can be of another element from one member to the next, as the one that binds comes first. Outside metals each face has its own zero, its vacuum level, so a change of binding energy between faces includes that of their potentials, and spectra wouldn't show it as it stands. Members can differ in their site and coverage, and their own records have the known errors."], "members": [{"member": "bare Cu(111)", "note": "1s of C in Si(nPr)(OMe)3, bonded to 2 H, C and Si; counted from free Si(nPr)(OMe)3's C bonded to 2 H, C and Si; its own record has a doubt; its sort is unchecked against measurements. With a hole in every cell the work function is under 2 eV, so the species probably draws too many electrons.", "r²SCAN": 0.05, "RPBE": -0.09, "PBEsol": -0.03}, {"member": "bare Mo(110)", "note": "1s of C in Si(nPr)(OMe)3, bonded to 2 H, C and Si; counted from free Si(nPr)(OMe)3's C bonded to 2 H, C and Si; its own record has a doubt; its sort is unchecked against measurements. With a hole in every cell the work function is under 2 eV, so the species probably draws too many electrons.", "r²SCAN": 0.83, "RPBE": 0.62, "PBEsol": 0.77}, {"member": "bare Ru(0001)", "note": "1s of C in Si(nPr)(OMe)3, bonded to 2 H, C and Si; counted from free Si(nPr)(OMe)3's C bonded to 2 H, C and Si; its sort is unchecked against measurements", "r²SCAN": -0.42, "RPBE": -0.55, "PBEsol": -0.45}], "agreement": {"margin": 0.1, "all methods": {"on_each_member's_sign": {"agree": 2, "disagree": 0, "too_close_to_tell": 1}, "on_each_pair's_order": {"agree": 3, "disagree": 0}}, "RPBE against r²SCAN": {"on_each_member's_sign": {"agree": 2, "disagree": 0, "too_close_to_tell": 1}, "on_each_pair's_order": {"agree": 3, "disagree": 0}, "mean_difference": -0.16, "mean_absolute_difference_as_percent_of_the_mean_size": 36.9, "mean_absolute_difference_in_changes_between_members_as_percent_of_their_mean_size": 6.4}, "PBEsol against r²SCAN": {"on_each_member's_sign": {"agree": 2, "disagree": 0, "too_close_to_tell": 1}, "on_each_pair's_order": {"agree": 3, "disagree": 0}, "mean_difference": -0.0567, "mean_absolute_difference_as_percent_of_the_mean_size": 13.1, "mean_absolute_difference_in_changes_between_members_as_percent_of_their_mean_size": 4.0}}}, {"quantity": "shift from free Si(nPr)(OMe)3's C bonded to 2 H and 2 C, in eV", "methods_and_checks": ["Plane-wave PAW DFT in VASP 6.6.1, as the difference of total energies with and without a core hole, corrected on a surface for the hole's periodic images. Each functional takes the same structure, which r²SCAN+rVV10 in our DFT code relaxed, mostly from a learned potential's proposal. Each element's binding energies are tied to one measured line, so the functionals' agreement on their size shows little, and it's their changes between members that test them. The runs have a frozen core, and on our test molecules r²SCAN's 2p shifts of Al, Si, P and S were on average 6 to 7% larger than all-electron PySCF's, by up to 0.6 eV, and some metals' were off by as large a share or more. A small shift whose initial- and final-state parts nearly cancel can be off by a larger one. A member with unlike atoms of an element gives the sort that its note names. Unless the quantity names an element, that atom can be of another element from one member to the next, as the one that binds comes first. Outside metals each face has its own zero, its vacuum level, so a change of binding energy between faces includes that of their potentials, and spectra wouldn't show it as it stands. Members can differ in their site and coverage, and their own records have the known errors."], "members": [{"member": "bare Cu(111)", "note": "1s of C in Si(nPr)(OMe)3, bonded to 2 H and 2 C; counted from free Si(nPr)(OMe)3's C bonded to 2 H and 2 C; its sort is unchecked against measurements", "r²SCAN": -0.77, "RPBE": -0.91, "PBEsol": -0.83}, {"member": "bare Mo(110)", "note": "1s of C in Si(nPr)(OMe)3, bonded to 2 H and 2 C; counted from free Si(nPr)(OMe)3's C bonded to 2 H and 2 C; its own record has a doubt; its sort is unchecked against measurements. With a hole in every cell the work function is under 2 eV, so the species probably draws too many electrons.", "r²SCAN": 0.68, "RPBE": 0.49, "PBEsol": 0.63}, {"member": "bare Ru(0001)", "note": "1s of C in Si(nPr)(OMe)3, bonded to 2 H and 2 C; counted from free Si(nPr)(OMe)3's C bonded to 2 H and 2 C; its sort is unchecked against measurements", "r²SCAN": -0.62, "RPBE": -0.76, "PBEsol": -0.68}], "agreement": {"margin": 0.1, "all methods": {"on_each_member's_sign": {"agree": 3, "disagree": 0}, "on_each_pair's_order": {"agree": 3, "disagree": 0}}, "RPBE against r²SCAN": {"on_each_member's_sign": {"agree": 3, "disagree": 0}, "on_each_pair's_order": {"agree": 3, "disagree": 0}, "mean_difference": -0.157, "mean_absolute_difference_as_percent_of_the_mean_size": 22.7, "mean_absolute_difference_in_changes_between_members_as_percent_of_their_mean_size": 3.4}, "PBEsol against r²SCAN": {"on_each_member's_sign": {"agree": 3, "disagree": 0}, "on_each_pair's_order": {"agree": 3, "disagree": 0}, "mean_difference": -0.0567, "mean_absolute_difference_as_percent_of_the_mean_size": 8.2, "mean_absolute_difference_in_changes_between_members_as_percent_of_their_mean_size": 0.7}}}, {"quantity": "shift from free Si(nPr)(OMe)3's C bonded to 3 H and C, in eV", "methods_and_checks": ["Plane-wave PAW DFT in VASP 6.6.1, as the difference of total energies with and without a core hole, corrected on a surface for the hole's periodic images. Each functional takes the same structure, which r²SCAN+rVV10 in our DFT code relaxed, mostly from a learned potential's proposal. Each element's binding energies are tied to one measured line, so the functionals' agreement on their size shows little, and it's their changes between members that test them. The runs have a frozen core, and on our test molecules r²SCAN's 2p shifts of Al, Si, P and S were on average 6 to 7% larger than all-electron PySCF's, by up to 0.6 eV, and some metals' were off by as large a share or more. A small shift whose initial- and final-state parts nearly cancel can be off by a larger one. A member with unlike atoms of an element gives the sort that its note names. Unless the quantity names an element, that atom can be of another element from one member to the next, as the one that binds comes first. Outside metals each face has its own zero, its vacuum level, so a change of binding energy between faces includes that of their potentials, and spectra wouldn't show it as it stands. Members can differ in their site and coverage, and their own records have the known errors."], "members": [{"member": "bare Cu(111)", "note": "1s of C in Si(nPr)(OMe)3, bonded to 3 H and C; counted from free Si(nPr)(OMe)3's C bonded to 3 H and C; its own record has a doubt; its sort is unchecked against measurements. With a hole in every cell the work function is under 2 eV, so the species probably draws too many electrons.", "r²SCAN": -0.52, "RPBE": -0.63, "PBEsol": -0.57}, {"member": "bare Mo(110)", "note": "1s of C in Si(nPr)(OMe)3, bonded to 3 H and C; counted from free Si(nPr)(OMe)3's C bonded to 3 H and C; its own record has a doubt; its sort is unchecked against measurements", "r²SCAN": 0.82, "RPBE": 0.45, "PBEsol": 0.72}, {"member": "bare Ru(0001)", "note": "1s of C in Si(nPr)(OMe)3, bonded to 3 H and C; counted from free Si(nPr)(OMe)3's C bonded to 3 H and C; its sort is unchecked against measurements", "r²SCAN": -0.86, "RPBE": -0.99, "PBEsol": -0.9}], "agreement": {"margin": 0.1, "all methods": {"on_each_member's_sign": {"agree": 3, "disagree": 0}, "on_each_pair's_order": {"agree": 3, "disagree": 0}}, "RPBE against r²SCAN": {"on_each_member's_sign": {"agree": 3, "disagree": 0}, "on_each_pair's_order": {"agree": 3, "disagree": 0}, "mean_difference": -0.203, "mean_absolute_difference_as_percent_of_the_mean_size": 27.7, "mean_absolute_difference_in_changes_between_members_as_percent_of_their_mean_size": 15.5}, "PBEsol against r²SCAN": {"on_each_member's_sign": {"agree": 3, "disagree": 0}, "on_each_pair's_order": {"agree": 3, "disagree": 0}, "mean_difference": -0.0633, "mean_absolute_difference_as_percent_of_the_mean_size": 8.6, "mean_absolute_difference_in_changes_between_members_as_percent_of_their_mean_size": 3.6}}}, {"quantity": "shift from the substrate's own line, of a surface atom that the species has changed, in eV", "methods_and_checks": ["Plane-wave PAW DFT in VASP 6.6.1, as the difference of total energies with and without a core hole, corrected on a surface for the hole's periodic images. Each functional takes the same structure, which r²SCAN+rVV10 in our DFT code relaxed, mostly from a learned potential's proposal. Each element's binding energies are tied to one measured line, so the functionals' agreement on their size shows little, and it's their changes between members that test them. The runs have a frozen core, and on our test molecules r²SCAN's 2p shifts of Al, Si, P and S were on average 6 to 7% larger than all-electron PySCF's, by up to 0.6 eV, and some metals' were off by as large a share or more. A small shift whose initial- and final-state parts nearly cancel can be off by a larger one. A member with unlike atoms of an element gives the sort that its note names. Unless the quantity names an element, that atom can be of another element from one member to the next, as the one that binds comes first. Outside metals each face has its own zero, its vacuum level, so a change of binding energy between faces includes that of their potentials, and spectra wouldn't show it as it stands. Members can differ in their site and coverage, and their own records have the known errors."], "members": [{"member": "bare Cu(111)", "note": "2p3/2 of surface Cu bonded to 9 Cu, and to O of the species; its sort is unchecked against measurements", "r²SCAN": -0.33, "RPBE": -0.34, "PBEsol": -0.35}, {"member": "bare Mo(110)", "note": "3d5/2 of surface Mo bonded to 10 Mo, and to O of the species; its sort is unchecked against measurements", "r²SCAN": -0.1, "RPBE": -0.11, "PBEsol": -0.1}, {"member": "bare Ru(0001)", "note": "3d5/2 of surface Ru bonded to 9 Ru, and to O of the species; its sort is unchecked against measurements", "r²SCAN": -0.21, "RPBE": -0.22, "PBEsol": -0.18}], "agreement": {"margin": 0.1, "all methods": {"on_each_member's_sign": {"agree": 2, "disagree": 0, "too_close_to_tell": 1}, "on_each_pair's_order": {"agree": 2, "disagree": 0, "too_close_to_tell": 1}}, "RPBE against r²SCAN": {"on_each_member's_sign": {"agree": 2, "disagree": 0, "too_close_to_tell": 1}, "on_each_pair's_order": {"agree": 3, "disagree": 0}, "mean_difference": -0.01, "mean_absolute_difference_as_percent_of_the_mean_size": 4.7, "mean_absolute_difference_in_changes_between_members_as_percent_of_their_mean_size": 0.0}, "PBEsol against r²SCAN": {"on_each_member's_sign": {"agree": 2, "disagree": 0, "too_close_to_tell": 1}, "on_each_pair's_order": {"agree": 2, "disagree": 0, "too_close_to_tell": 1}, "mean_difference": 0.00333, "mean_absolute_difference_as_percent_of_the_mean_size": 7.8, "mean_absolute_difference_in_changes_between_members_as_percent_of_their_mean_size": 21.7}}}]}